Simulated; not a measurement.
{"formula": "Cu3POSe3", "space_group": "Cm", "property": "surface energy and band edges", "of": {"face": "(0 0 1)", "terminations": ["half a plane of Cu, with 2 Se at 1.20 Å beneath it as cut", "half a plane of Cu, with Se at 1.13 Å beneath it as cut"]}, "method": {"name": "r²SCAN on a slab, with HSE06 for the band edges that are marked so", "program": "dft", "known_error": "In our tests on ten faces, ionisation energies were on average 0.4 eV off in HSE06 and 0.8 in r²SCAN, and up to 1.1 and 1.7 too low (MgO), and seven faces' affinities 0.3 and 0.4 eV off on average, and up to 0.9 and 1.2; the surface energy is untested."}, "notes": ["The cut leaves half of one plane on each side, and a face that ends in a whole plane can have very different values.", "The cut breaks 9.8 Cu–Se (2.38 to 2.44 Å) and 3.3 Cu–O (2.19 Å) bonds per nm², besides 3.3 Cu–Cu (2.80 Å) contacts, for the two new faces together.", "The slab's two sides differ, so its energy and stress are their means, and any pair of numbers is in the order of the terminations.", "The slab is bare and stoichiometric. A learned potential (PET-OMat) chose its cut and starting positions, from which r²SCAN relaxed it, with its middle held. A reconstruction may have been missed.", "The remaining notes are on the crystal's structure and ground state.", "r²SCAN binds monovalent Cu in oxides too weakly against divalent Cu and the metal, by about 0.1 eV for each Cu atom in our test against measurement. So it makes Cu₂O unstable against CuO and Cu, though the real one is stable.", "r²SCAN puts Cu's and Ag's filled d levels too high, so such a compound's gap is typically 0.6 to 1.1 eV too narrow, and can close."], "caution": "Some of these results are doubtful; see the notes after them.", "values": {"mean_surface_energy_J_per_m2": 0.22, "ionisation_energy_eV": [4.33, 4.5], "electron_affinity_eV": [3.84, 4.01], "ionisation_energy_hse06_eV": [4.79, 4.99], "electron_affinity_hse06_eV": [3.52, 3.72], "mean_tensile_surface_stress_averaged_over_directions_N_per_m": -0.1, "outer_atoms_move_out_from_slab_middle_A": [{"Cu": -1.0}, {"Cu": -1.29}]}, "structure": {"cell": {"a": 8.215, "b": 7.454, "c": 6.353, "beta": 129.07}, "sites": [["Cu", "2a", 0, 0, 0], ["Cu", "4b", 0.1694, 0.282, 0.5932], ["P", "2a", 0.6441, 0, 0.1264], ["O", "2a", 0.5835, 0, 0.31], ["Se", "2a", 0.9981, 0, 0.364], ["Se", "4b", 0.0346, 0.264, 0.8372]], "relaxed_in": "r²SCAN", "starting_structure": "a calculated one from the Open Quantum Materials Database", "slab": {"atoms": 40, "thickness_A": 24.7, "surface_cell": {"a": 5.55, "b": 5.55, "gamma": 95.6}}}, "ground_state": {"method": "r²SCAN", "program": "dft", "energy_above_hull_meV_per_atom": 122, "magnetic_order": "none"}, "notes_on_the_results": {"notes": ["Relaxing moves Cu atoms by up to 1.3 Å, so the values are of a face that has rearranged, and may no longer end as it was cut."]}, "run_times": {"this_property": ["The learned potential PET-OMat, first guess at the structure, which DFT may not use (8 atoms): 9 s on 4 vCPUs (AMD EPYC).", "The learned potential PET-OMat, screening and relaxations of candidate slabs, 4 runs (at most 128 atoms): from 59 s (1 face) to 5.1 min (12 faces) on 16 vCPUs, summing to 8.7 min.", "r²SCAN single point, 21 runs: from 18 s (16 atoms, 105 k-points) to 6.0 min (80 atoms, 54 k-points, cell with vacuum) on 16 vCPUs, summing to 37 min.", "r²SCAN single point, 8 runs: from 23 s (8 atoms, 252 k-points) to 5.9 min (8 atoms, 1,260 k-points) on 4 vCPUs, summing to 15 min.", "r²SCAN relaxation in a fixed cell (24 atoms, 16 k-points, cell with vacuum, 6 steps): 65 s on 4 vCPUs (AMD EPYC 9R45).", "r²SCAN relaxation in a fixed cell, 9 runs (cell with vacuum): from 28 s (24 atoms, 16 k-points, 6 steps) to 5.7 min (80 atoms, 24 k-points, 7 steps) on 16 vCPUs, summing to 17 min.", "r²SCAN single point with band energies, 2 runs (40 atoms, cell with vacuum): 76 s (25 k-points, bands at 20 k-points) and 2.2 min (36 k-points, bands at 38 k-points) on 16 vCPUs (AMD EPYC).", "r²SCAN single point with band energies, 2 runs (8 atoms, bands at 1 k-point): 16 s (5×5×5 k-mesh) and 18 s (128 k-points) on 4 vCPUs (AMD EPYC).", "HSE06 single point with band energies (8 atoms, 5×5×5 k-mesh, bands at 2 k-points): 39 s on 16 vCPUs (AMD EPYC).", "HSE06 single point, 3 runs (cell with vacuum): from 56 s (24 atoms, 9 k-points) to 8.6 min (48 atoms, 12 k-points) on 16 vCPUs (AMD EPYC), summing to 12 min.", "Together these used 22 vCPU-hours.", "These runs were for 6 cuts of its faces together."]}}